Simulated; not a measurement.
{"formula": "KVOF4", "space_group": "P2_1/c", "property": "lattice thermal conductivity", "of": {"temperature_K": 300}, "method": {"name": "the phonons' Boltzmann equation with three-phonon, four-phonon and isotope scattering, and wave-like tunnelling between branches, on forces from r²SCAN", "program": "The DFT code, phono3py 4.13 and FourPhonon 1.3, with our own scripts for the force constants", "known_error": "In our tests near 300 K, some in PBEsol, crystals that were too anharmonic for this method or had imaginary modes came out at 0.3 to 4 times the measured value."}, "notes": ["The crystal is taken as perfectly ordered, and any mixing of its elements on one kind of site, as in a solid solution, would usually lower the conductivity, and greatly if their masses differ widely.", "An element's sites are numbered in the order in which the structure lists them.", "Wavevectors q are in the reciprocal axes of the conventional cell.", "The remaining notes are on the crystal's structure and ground state.", "In a chromate or an alkali metal's vanadate, the gap in r²SCAN can be too wide, as four were by 15 to 23% in our tests."], "caution": "Some of these results are doubtful; see the notes after them.", "values": {"conductivity_W_per_m_K": null}, "structure": {"cell": {"a": 5.516, "b": 13.474, "c": 5.453, "beta": 95.6}, "sites": [["K", "4e", 0.2284, 0.1196, 0.0134], ["V", "4e", 0.2924, 0.6452, 0.977], ["O", "4e", 0.2122, 0.5837, 0.2001], ["F", "4e", 0.0261, 0.7181, 0.8822], ["F", "4e", 0.2108, 0.5639, 0.7185], ["F", "4e", 0.396, 0.1078, 0.5322], ["F", "4e", 0.4226, 0.7434, 0.6424]], "relaxed_in": "r²SCAN", "starting_structure": "a calculated one from the Materials Project"}, "ground_state": {"method": "r²SCAN", "program": "dft", "energy_above_hull_meV_per_atom": 0, "magnetic_order": "none"}, "notes_on_the_results": {"notes": ["The conductivity isn't settled, since the calculation gives its phonons a mean width of 9.1% of their frequencies, which is too wide for the method, whose limit is 8%. That width may be the method's error, since the crystal has stiff bonds, with phonons up to 1095 cm⁻¹, and where such bonds swing, as in a molecular ion, this method can overstate four-phonon scattering. Without four-phonon scattering, whose calculated rates are unsure once they are so high, the mean width would be 5.6%. The fitted force constants give no imaginary phonon.", "The solution itself came to 0.64 W/(m K), as a mean over directions. That and the figures below may be far off, and count as no values. In our tests, crystals that were too anharmonic mostly came out at 0.4 to 0.9 times their measured conductivities, but CuI at 4 times. The force constants were fitted to the forces in 70 randomly displaced supercells, with Born charges found by perturbation theory with r²SCAN.", "By direction, the solution came to 0.55 W/(m K) along a, 0.55 along b and 0.81 along c.", "The heat capacity is 2.32 MJ/(m³ K). In displacements as large as classical thermal motion's, the cubic forces are 17% of the harmonic ones. The strongest bonds set that figure, which says little of a loosely held atom. Over all the modes, most of which carry little heat, the phonons' widths are on average 9.1% of their frequencies, and would be 5.6% without four-phonon scattering. Four-phonon collisions make 28% of the scattering of those that carry the heat.", "Half of the heat is carried by phonons below 43 cm⁻¹, and nine tenths below 606, in a spectrum that reaches 1095 and whose widest gap runs from 735 to 1062. Half is carried by free paths of over 2.2 nm, in modes that hold 1.5% of the heat capacity. Half is carried by phonons that are faster than 1.7 km/s, and half by those that live longer than 1.2 ps. These medians follow whichever modes still carry the heat, so more scattering can raise them.", "By frequency, in steps of 100 cm⁻¹ from zero, the shares of the heat are 73, 8, 4, 3, 1, 0 and 8%, with 3% above 700. By branch, counted from the lowest at each wavevector, the first 6 carry 16, 21, 13, 4, 5 and 2%, and the other 78 together 40%.", "These are the 8 modes with the largest shares of the heat on this mesh of 189 wavevectors, each with its number of equivalent wavevectors, its frequency, speed and lifetime, and their joint share: branch 3 at q = (0, 0, 1/9), ×2, 30 cm⁻¹, 4.2 km/s, 3.4 ps, 3.1%; branch 2 at q = (0, 1/3, 0), ×2, 18 cm⁻¹, 2.1 km/s, 10 ps, 3.1%; branch 2 at q = (1/7, 0, 0), ×2, 17 cm⁻¹, 2.0 km/s, 9.7 ps, 2.9%; branch 3 at q = (0, 1/3, 1/9), ×4, 32 cm⁻¹, 3.0 km/s, 2.6 ps, 2.6%; branch 2 at q = (0, 1/3, 1/9), ×4, 26 cm⁻¹, 2.3 km/s, 3.7 ps, 2.1%; branch 3 at q = (1/7, 0, 0), ×2, 26 cm⁻¹, 2.8 km/s, 3.7 ps, 2.1%; branch 2 at q = (1/7, 1/3, −1/9), ×4, 28 cm⁻¹, 2.3 km/s, 3.8 ps, 2.1%; branch 1 at q = (0, 1/3, 1/9), ×4, 21 cm⁻¹, 2.0 km/s, 4.3 ps, 1.9%. The modes nearest Γ also stand for the longer waves that the mesh misses, so their shares, and those of the lowest frequencies, depend on the mesh. The four-phonon rates are sampled at random, so the lifetime and share of a mode that is scattered mostly that way can be far off.", "It would be 27% higher without four-phonon scattering, the same with one isotope of each element, and the same by relaxation times, which treat every collision as resisting the flow. Tunnelling between modes gives 50% of it, or 0.32 W/(m K), which is left out of the shares of the heat above. Our own correction for the longest sound waves, which phono3py's mesh samples poorly, gives 7% of the conductivity. In grains of 100 nm, whose walls scatter every phonon, it is 0.62 W/(m K), or 97% as much. That includes 0.32 W/(m K) of tunnelling, which was calculated again with the walls' scattering added to the modes' widths. Of the heat in those grains, tunnelling aside, half is carried below 47 cm⁻¹ and nine tenths below 613, and the lowest three branches carry 47%. With tunnelling, the conductivity within such a grain is 0.53 W/(m K) along a, 0.54 along b and 0.79 along c. Tunnelling isn't calculated again for the mean values without four-phonon scattering and with one isotope of each element, but is held at 0.32 W/(m K).", "By the fitted force constants, the lowest optical mode at Γ is 30 cm⁻¹, moving the atoms mostly along c, with 45% of its kinetic energy on F (15% on F4 and 15% on F1), 26% on V and 21% on K; and the lowest mode of the waves that double the cell, at q = (0, 1/2, 0), is 18 cm⁻¹, moving the atoms mostly along c, with 42% of its kinetic energy on F (13% on F4 and 13% on F1), 27% on V and 23% on K. Under 40 cm⁻¹ the fit can be off by tens of cm⁻¹, and can hide a weak instability. A mode can be low because its atoms are heavy, so these shares needn't show which atom is held most loosely.", "At 300 K its phonons are strongly damped. Heat then also shifts their frequencies, which is left out, and can change the value by a third or more. The widths and the four-phonon share may be too high, and the conductivity too low, since the crystal has stiff bonds, with phonons up to 1095 cm⁻¹, and where such bonds swing, as in a molecular ion, this method can overstate four-phonon scattering.", "A separate calculation of its harmonic spectrum, by frozen waves, found no imaginary mode at its own wavevectors."]}, "run_times": {"this_property": ["Drawing of randomly displaced supercells: 4 s on 4 vCPUs (Intel Xeon).", "r²SCAN single point, 66 runs: from 6 s (112 atoms, 3 k-points) to 81 s (140 atoms, 2×2×2 k-mesh) on 16 vCPUs, summing to 25 min.", "r²SCAN single point, 8 runs (84 atoms, 2 k-points): 20 to 24 s each on 4 vCPUs (Intel Xeon), summing to 2.9 min.", "r²SCAN DFPT permittivity and Born charges with their ground state (28 atoms, 24 k-points, further k-points of its own for the field's response): 14 s on 16 vCPUs (AMD EPYC).", "phono3py and FourPhonon, phonon Boltzmann transport with three-phonon scattering and randomly sampled four-phonon processes, after a fit of force constants to given forces (28 atoms, 189 three-phonon q-points): 7.9 min on 16 vCPUs (AMD EPYC).", "Together these used 9.0 vCPU-hours."]}}